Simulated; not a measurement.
{"step": "cyclo[CH(O)CH2CH2CHCHCH]* → cyclo[CCHCH(O)CH2CH2CH]* + H*", "face": "Ru(0001)", "about": "Part of a network of reactions for the thermal atomic layer deposition of Ru on itself. The slab was cut from the crystal at rev-vdW-DF2's lattice (a = 2.711, c = 4.276 Å), and is 6.4 Å thick, with its lowest 50% of atoms held. In rev-vdW-DF2's tests of this slab with Cl, CO and an adatom, a finer k-mesh than the energies' moved an energy of adsorption by up to 0.01 eV (0.5%), a wider cell (where the site was the same) by 0.01 eV (0.6%), and more held layers by 0.07 eV (3.3%), where the percentages are of those energies' mean size.", "method": "Plane-wave PAW DFT in our DFT code. rev-vdW-DF2 made the structures and vibrations, from starts that learned potentials proposed, and r²SCAN+rVV10, optB88-vdW and RPBE are single points on those structures. optB88-vdW is close kin to rev-vdW-DF2, so their agreement shows little, and RPBE has no dispersion, so it binds large fragments too weakly. A star marks what is adsorbed. Each fragment is alone in its cell on a clean face, where a film that grows is crowded and rough. Energies are electronic, with no zero-point energy unless they say so. The slab is Ru64, with its lowest 32 atoms held, in a cell of 1.02 nm² by 25 Å, with a dipole correction. Its k-mesh is 2×2 shifted for structures and 3×3 shifted for energies, which are extrapolated from a Gaussian smearing of 0.2 eV. Each energy had a search for lower electronic states. rev-vdW-DF2's also tested for a magnet, and the other methods have spin only where it found one. Wavenumbers are with the slab held still, so by the reduced mass the stretch of a bond to one of its atoms is too low, by up to about half where that atom is much the lighter. Reactants and products are each at their lowest found, and apart, from runs that aren't among those timed here. Atoms count as bonded within 1.22 times the sum of their covalent radii plus 0.1 Å, and hollows of different stacking aren't told apart.", "search": "The learned potential PET-MAD began 18 scans and 40 guesses with the bonds half made, and refined the lowest, which it also tried at 24 other places. Another learned potential climbed from 32 copies of the lowest tops. DFT tried 4 of the lowest paths, and a lower one may exist. Moves between sites and conformers are taken to be faster than the step. One calculator jumped between all these structures, which is the likely cause of any warning on its trajectory's energy.", "known_errors": ["Against 15 barriers of small molecules on Ru, Rh, Ir and NiAl, derived from measurements (three are those of functionals that match molecular beams, one of them RPBE), the mean absolute error was 0.41 eV (46% of the mean size) in rev-vdW-DF2, 0.50 (55%) in r²SCAN+rVV10, 0.35 (39%) in optB88-vdW and 0.16 (18%) in RPBE. On average rev-vdW-DF2 put the 7 from the gas 0.56 eV (77%) too low, the 5 splittings on the surface 0.29 eV (31%) too low and the 3 recombinations 0.28 eV (22%) too high. In rev-vdW-DF2, 29 differences between them of over 0.2 eV (0.87 on average) were 58% off, and 86% had the right sign. So rev-vdW-DF2 missed our pass mark (0.2 eV and 25%, with differences under 50% off and 85% right in sign). RPBE met it. Trends between faces are barely tested. No measured case had a halogen, a precursor or a large ligand, or was on Mo or a silicide.", "A random 162 steps were searched again on PET-MAD alone, about three times as hard and from another seed. In rev-vdW-DF2 its top was over 0.1 eV lower (about 14% of a typical barrier) in 24, and that much higher in 11. Only 10 of the lower ones were converged saddles that lead to the products, and those were at most 0.5 eV lower.", "As a test of the program alone, VASP made r²SCAN+rVV10 single points on the same structures for 1099 steps of smaller fragments without spin. Its barriers differed from our DFT code's by a mean 0.004 eV (0.6% of their mean size), and by at most 0.03."], "outcome": "The top is a saddle that was converged on DFT's forces, with a negative curvature along its mode. DFT relaxations from its two sides gave the structures before and after it. Those could stop at 0.05 eV/Å, so either may be a shelf and no true minimum.", "top_above_the_reactants_eV": {"rev-vdW-DF2": 0.54, "r²SCAN+rVV10": 0.56, "optB88-vdW": 0.6, "RPBE": 0.57, "range": "0.06 eV, 11% of their mean size (0.06 eV without RPBE)"}, "reaction_energy_eV": {"rev-vdW-DF2": 0.04, "r²SCAN+rVV10": 0.04, "optB88-vdW": 0.11, "RPBE": 0.07, "range": "0.07 eV, of values near zero (0.07 eV without RPBE)", "signs": "agree"}, "rates": {"about": "By transition-state theory, at kT/h over the highest in free energy of the top and the two sides, with no tunnelling, diffusion or count of equivalent paths. Where two fragments meet, a constant is per site, and is to be multiplied by both coverages. The adsorbate's atoms vibrate harmonically on a rigid slab, with imaginary modes and those under 50 cm⁻¹ raised to that, which understates the entropy of what is loosely bound.", "°C": [200, 300, 400], "forward": {"rev-vdW-DF2_zero_point_change_to_the_top_eV": -0.16, "rev-vdW-DF2_prefactor_over_the_top_at_300_°C_per_s": "7.4e+12", "log10_rate_constant_per_s": {"rev-vdW-DF2": [8.7, 9.5, 10.1], "r²SCAN+rVV10": [8.5, 9.4, 9.9], "optB88-vdW": [8.0, 8.9, 9.6], "RPBE": [8.4, 9.3, 9.9], "range": [0.7, 0.6, 0.5], "range_without_RPBE": [0.7, 0.6, 0.5]}}, "backward": {"rev-vdW-DF2_zero_point_change_to_the_top_eV": -0.01, "rev-vdW-DF2_prefactor_over_the_top_at_300_°C_per_s": "1.1e+13", "log10_rate_constant_per_s": {"rev-vdW-DF2": [7.9, 8.8, 9.5], "r²SCAN+rVV10": [7.6, 8.6, 9.3], "optB88-vdW": [7.9, 8.8, 9.5], "RPBE": [7.8, 8.8, 9.4], "range": [0.3, 0.2, 0.2], "range_without_RPBE": [0.3, 0.2, 0.2]}}}, "in_rev-vdW-DF2": {"apart": {"cyclo[CH(O)CH2CH2CHCHCH]*": "O to 2 Ru; C to 1 Ru (×2); C to 2 Ru", "H*": "H to 3 Ru", "cyclo[CCHCH(O)CH2CH2CH]*": "O to 2 Ru; C to 1 Ru (×2); C to 3 Ru"}, "along_the_path": {"before": {"eV_against_the_top_on_the_structures_mesh": -0.55, "parting_C6–H7_Å": 1.12, "bonded": "O to 2 Ru; C to 1 Ru (×2); C to 2 Ru"}, "top": {"eV_against_the_top_on_the_structures_mesh": 0.0, "parting_C6–H7_Å": 1.65, "bonded": "O to 2 Ru; C to 1 Ru (×2); C to 3 Ru; H to 1 Ru"}, "after": {"eV_against_the_top_on_the_structures_mesh": -0.49, "parting_C6–H7_Å": 3.02, "bonded": "O to 2 Ru; C to 1 Ru (×2); C to 3 Ru; H to 3 Ru"}}, "at_the_top": {"bonds_to_the_slab_Å": {"O1–Ru(s)": [2.12, 2.19], "C4–Ru(s)": [2.11], "C6–Ru(s)": [2.12, 2.36, 2.42], "H7–Ru(s)": [1.67], "C8–Ru(s)": [2.19]}, "own_bonds_Å": {"O1–C2": 1.45, "C2–C4": 1.53, "C4–C6": 1.46, "C6–C8": 1.44, "C8–C10": 1.53, "C2–C13": 1.53, "C10–C13": 1.53}, "bader_charge_e": -0.91, "bader_charges_e": {"O1": -0.97, "C2": 0.47, "C4": -0.15, "C6": -0.25, "C8": -0.13, "C10": 0.04, "C13": 0.05}, "work_function_eV": {"clean": 5.3, "with_it": 4.42}, "d_band_centre_of_the_bonded_atoms_when_clean_eV": -1.46, "largest_move_of_a_slab_atom_Å": 0.16, "wavenumbers_cm-1": "819i 98 128 177 199 220 312 323 346 423 447 467 528 581 635 717 724 787 804 860 879 911 929 993 1057 1059 1150 1162 1209 1250 1272 1291 1300 1319 1330 1411 1418 1793 2850 2918 2930 2955 2973 2980 2990", "structure_Å": "O1 0.00 0.00 1.75; C2 -0.97 0.53 2.69; H3 -1.35 -0.35 3.24; C4 -2.16 1.23 2.02; H5 -3.14 0.91 2.40; C6 -2.06 2.65 1.71; H7 -3.50 3.45 1.82; C8 -0.95 3.45 2.17; H9 -1.20 4.50 2.40; C10 0.12 2.83 3.06; H11 1.05 2.68 2.48; H12 0.39 3.54 3.86; C13 -0.29 1.49 3.68; H14 0.58 0.99 4.13; H15 -1.02 1.67 4.49; Ru(s) -0.58 -1.26 0.06; Ru(s) 0.73 0.98 0.02; Ru(s) -2.01 1.01 -0.08; Ru(s) -3.31 3.38 0.16; Ru(s) -0.59 3.40 0.01"}}, "run_times": ["a search for a fragment's poses with the learned potential PET-MAD (79 atoms): 417 s on 16 vCPUs (AMD EPYC).", "a search for a step's saddles with the learned potential PET-MAD (79 atoms): 377 s on 16 vCPUs (AMD EPYC).", "rev-vdW-DF2 search for a saddle and its ends in our DFT code, with the learned potential PET-MAD choosing the steps, 2 runs (79 atoms): 384 to 687 s each on 16 vCPUs (AMD EPYC).", "rev-vdW-DF2 relaxation of a slab in our DFT code (64 atoms): 29 s on 16 vCPUs (AMD EPYC).", "rev-vdW-DF2 single point on a slab in our DFT code, with a search for lower electronic states, 3 runs (64 to 79 atoms): 18 to 387 s each on 16 vCPUs (AMD EPYC).", "r²SCAN+rVV10 single point on a slab in our DFT code, with a search for lower electronic states, 2 runs (64 to 79 atoms): 115 to 200 s each on 16 vCPUs (AMD EPYC).", "optB88-vdW single point on a slab in our DFT code, with a search for lower electronic states, 2 runs (64 to 79 atoms): 35 to 60 s each on 16 vCPUs (AMD EPYC).", "RPBE single point on a slab in our DFT code, with a search for lower electronic states, 2 runs (64 to 79 atoms): 31 to 57 s each on 16 vCPUs (AMD EPYC).", "searches for saddles and their ends with a learned potential, and not DFT (79 atoms): 13 s on one shared H100.", "rev-vdW-DF2 force constants of an adsorbate by finite differences in our DFT code, 3 runs (79 atoms): 455 to 670 s each on 16 vCPUs (AMD EPYC)."]}